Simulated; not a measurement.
{"formula": "Ba2YTaO6", "space_group": "Fm-3m", "property": "point defect", "of": {"defect": "W on Ta's site"}, "method": {"name": "r²SCAN supercell at one k-point, searched from several starting structures in PBEsol, relaxed in VASP, given its energies by single points in our DFT code, corrected for its size, and set against HSE06's band edges", "program": "VASP 6.6.1 for the supercells' structures, with our DFT code for their energies, our DFT code for the band edges and the permittivity, and pydefect 0.10.1 for the correction", "known_error": "Twenty donors' levels were 0.15 eV from measured ones on average, but the seven deeper than 0.1 eV were 0.4 off and the worst 1.4; formation energies were 0.5 eV off for Schottky and Frenkel pairs, nearly all in halides, and a like calculation of neutral oxygen vacancies was 0.8 eV off. All those tests but the oxygen vacancies' had VASP's energies for the supercells, and not our DFT code's. The cells weren't relaxed again in our DFT code, which would usually change the energies only slightly. A capture's relaxation and emission peak are more sensitive to that."}, "notes": ["Spin–orbit coupling is left out, though it is strong in the 5d shell of W, so any level or spin that involves that shell is less sure.", "The remaining notes are on the crystal's structure and ground state.", "In a wide-gap oxide of Ti, V, Nb, Ta, Mo or W, the gap in r²SCAN is typically 0 to 15% below the measured edge of absorption, by our tests."], "caution": "Some of these results are doubtful; see the notes after them.", "values": {"host_band_gap_eV": 4.96, "stable_charges": [1, 0, -1, -2], "further_charges_may_be_stable": true, "transition_levels": [{"charges": "+1/0", "above_valence_band_eV": 3.99, "below_conduction_band_eV": 0.97}, {"charges": "0/-1", "above_valence_band_eV": 4.33, "below_conduction_band_eV": 0.63}, {"charges": "-1/-2", "above_valence_band_eV": 4.74, "below_conduction_band_eV": 0.22}], "formation_energy_with_fermi_level_at_valence_band_top_eV": {"+1": -3.65, "0": 0.34, "-1": 4.67, "-2": 9.41}, "formation_energy_with_fermi_level_in_mid_gap_eV": -1.17, "growth_for_these_energies": {"favours_the_defect": "most", "chemical_potentials_from_elements_at_0_K_eV": {"W": 0.0, "Ta": -3.29}, "in_equilibrium_with": ["elemental W", "solid Ba₆Y₂W₃O₁₈ (structure by analogy)", "solid Ba₃Y₂WO₉ (structure by analogy)"]}, "unpaired_electrons": {"+1": 0, "0": 1, "-1": 2, "-2": 3}, "capture_of_a_carrier": {"charge_before": 0, "captures": "hole", "zero_phonon_line_eV": 3.99, "relaxation_energy_eV": 0.98, "mean_phonon_energy_meV": 84, "huang_rhys_factor": null, "classical_barrier_to_nonradiative_capture_eV": null, "emission_peak_if_radiative_eV": 3.01, "emission_width_at_300_K_eV": 0.7}}, "structure": {"cell": {"a": 8.458}, "sites": [["Ba", "8c", 0.25, 0.25, 0.25], ["Y", "4a", 0, 0, 0], ["Ta", "4b", 0.5, 0.5, 0.5], ["O", "24e", 0.2643, 0, 0]], "relaxed_in": "r²SCAN", "starting_structure": "a calculated one from the Materials Project"}, "ground_state": {"method": "r²SCAN", "program": "our DFT code", "energy_above_hull_meV_per_atom": 0, "magnetic_order": "none"}, "notes_on_the_results": {"notes": ["The perfect crystal gains by a distortion that a defect or a carrier set off in another calculation, so it is probably unstable at 0 K, and these numbers are for the undistorted form.", "Charges from +1 to −3 were calculated, in a supercell of 60 atoms whose images lie 10.4 Å apart. There, at one mean-value k-point, away from Γ, VASP relaxed 18 defect structures with PBEsol, and then, with r²SCAN, the best at each charge that the defect held. A relaxation stops, often at its first step in the second functional, once it is predicted to gain under 4 meV more in the first or 8 meV in the second, and that gain is counted. One that runs out of steps may have up to 50 meV left. The size correction (after Kumagai and Oba) uses a static permittivity of 44.", "Aligned by the mean electrostatic potential, HSE06's valence-band top lies 0.72 eV below r²SCAN's, and its conduction-band bottom 0.28 eV above r²SCAN's, whose gap is 3.96 eV with the supercell's settings. These values leave out spin–orbit coupling, which narrows the ground state's gap by 0.07 eV. Unless it is said below, a deep level stays put while those edges move, so its depth changes by that edge's shift.", "The formation energies and levels are from single points in our DFT code with r²SCAN, at the same k-point, on the structures that VASP relaxed: the perfect cell's and the defect's at charges of +1, 0, −1, −2 and −3. The elements' energies are our DFT code's too, as the chemical potentials are. The structures, the spins, the orbitals that decide which states count and the relaxation that follows a capture are VASP's. So are r²SCAN's own gap and band edges above, and the energy by which the perfect crystal traps a carrier, which therefore compares only roughly with the energies here.", "At a charge of +1, it has 6 O at 1.93 Å, where Ta had 6 O at 1.99 Å. At a charge of 0, with one unpaired electron and 79% of the atoms' spin on one W, it has 6 O at 1.93 to 2.01 Å, where Ta had 6 O at 1.99 Å. At a charge of −1, with two unpaired electrons and 83% of the atoms' spin on one W, it has 6 O at 2.01 to 2.07 Å, where Ta had 6 O at 1.99 Å. At a charge of −2, with three unpaired electrons and 80% of the atoms' spin on one W, it has 6 O at 2.08 Å, where Ta had 6 O at 1.99 Å.", "At a charge of 0 the defect can capture a hole from the valence-band top, which frees 3.99 eV. The atoms then move, by 2.0 amu^½ Å in mass-weighted distance, and give 0.98 eV to phonons, so the emission peaks at 3.01 eV. Of that relaxation, 0.44 eV is the correction for the cell's size, mostly for the ions' polarisation beyond it. The motion and its forces are only those within the cell. By the forces that set off that motion, the phonons' mean energy is 84 meV. That makes the band 0.67 eV wide at half its height in the cold, and 0.70 eV at 300 K. The classical barrier to capture and the Huang–Rhys factor are too sensitive to the small forces that were left on the initial structure to be given. Any error in HSE06's gap passes into these energies. Stiff modes rule the phonons' mean energy, so a Huang–Rhys factor made from it would be a lower bound. This isn't the light of a transition within W's own d or f shells, which wasn't calculated. The hole is taken from its band's edge, though by this method it first traps itself in this crystal, by 0.47 eV, which would lower the zero-phonon line by as much. In our tests in GaN, this method's emission peaks were 0.15 to 0.9 eV too low.", "Where W has a partly filled d or f shell, its levels are less sure, since r²SCAN misplaces such a shell. At a charge of −3 a state with two unpaired electrons lay lowest in PBEsol, but had some of its charge in a band. So the one that was kept, with no unpaired electrons, may be an excited state, and that charge more stable than it seems. That near the conduction-band bottom, and at so high a charge, (−1/−2) may not lie in the gap at all, given the error of the correction for the cell's size.", "These numbers aren't settled, and are only for information. With the Fermi level at the valence-band top, the formation energy came out at 15.16 eV at a charge of −3.", "O₂ is taken as no richer than at 1000 K and 1 bar, and all else is at 0 K. With the Fermi level less than 3.65 eV above the valence-band top, or less than 0.30 eV below the conduction-band bottom, its energy is below zero, so it would form until it had pushed the Fermi level back.", "The level (−1/−2) lies inside r²SCAN's own conduction band, and would leave the gap if it moved with that edge to HSE06's. Each charge's spin was chosen at a k-point that splits degenerate levels, and in PBEsol unless another came close there, so a higher one may be the true one. Only the nearest neighbours are listed, so longer bonds may be left out. In such a compound of Ta, HSE06's gap may be too wide as well as too narrow, and the levels' depths err with it. The edges' error also passes into the formation energies of charged states, and of those with a shallow or localised carrier.", "Another form of this crystal is 1 meV per atom lower, so this one may be unstable to a distortion that this supercell can't hold."]}, "run_times": {"this_property": ["Our DFT code, HSE06 single point (10 atoms, 4×4×4 k-mesh): 15 s on 16 vCPUs (AMD EPYC).", "Our DFT code, r²SCAN single point with band energies (10 atoms, 5×5×5 k-mesh, bands at 4 k-points): 6 s on 4 vCPUs (AMD EPYC).", "Our DFT code, r²SCAN DFPT Γ-point phonons, permittivity and Born charges with their ground state (10 atoms, 4×4×4 k-mesh, further k-points of its own for the field's response): 40 s on 4 vCPUs (Intel Xeon).", "pydefect, finite-size charge corrections, 23 runs: 2 to 3 s each on 4 vCPUs, summing to 52 s.", "Our DFT code, r²SCAN single point, 6 runs (60 atoms, 1 k-point): from 21 s (charged cell) to 42 s (spin-polarised, charged cell) on 4 vCPUs (Intel Xeon), summing to 3.1 min.", "Its runs, timed or not, include those on the perfect crystal, and any on an element, but not those behind its hull of competing phases."]}}